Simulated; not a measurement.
{"formula": "KClO3", "space_group": "R3m", "property": "Bader charges", "method": {"name": "r²SCAN, with Bader's analysis of the density", "program": "our DFT code", "known_error": "In our tests on over 100 crystals, our DFT code's and VASP's mean charges of an element differed by 0.01 e in the median, and by about 0.3 e at most, in perchlorates, where our DFT code's match a calculation with all the electrons."}, "notes": ["A Bader charge is not an oxidation state: in a salt it's usually smaller, and in an alloy it also counts how the atoms share the space.", "Our own script averages the atoms' charges, and gives any maximum of the density on a bond between two like atoms of a non-metal or metalloid to those atoms.", "The remaining notes are on the crystal's structure and ground state.", "A real form can lie above another if it is made at high pressure or temperature. DFT can also misrank two forms, as r²SCAN puts rutile above anatase, and hcp Co above bcc.", "The gap in r²SCAN is typically 20 to 30% too narrow, by our tests."], "caution": "The crystal's structure or ground state is in some doubt; see the notes after the results.", "structure": {"cell": {"a": 5.74, "c": 8.521}, "sites": [["K", "3a", 0, 0, 0], ["Cl", "3a", 0, 0, 0.4857], ["O", "9b", 0.1392, 0.8608, 0.4189]], "relaxed_in": "r²SCAN", "starting_structure": "a calculated one from the Materials Project"}, "values": {"mean_charges_e": {"K": 0.9, "Cl": 2.14, "O": -1.01}, "mean_basin_volumes_Å3": {"K": 20.3, "Cl": 10.7, "O": 16.7}}, "ground_state": {"method": "r²SCAN", "program": "our DFT code", "energy_above_hull_meV_per_atom": 112, "magnetic_order": "none"}, "notes_on_the_results": {"notes": ["The remaining notes are on the crystal's structure and ground state.", "Another structure of this formula, a measured one (COD 2106873) in space group P2_1/m, lies 7 meV per atom below the crystal."]}, "run_times": {"this_property": ["Our DFT code, r²SCAN single point with Bader charges (5 atoms, 500 k-points): 7 s on 4 vCPUs (AMD EPYC)."]}}